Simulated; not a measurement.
{"formula": "MgCo2Sn2", "space_group": "Pmmn", "property": "Bader charges", "method": {"name": "r²SCAN, with Bader's analysis of the density", "program": "our DFT code", "known_error": "In our tests on over 100 crystals, our DFT code's and VASP's mean charges of an element differed by 0.01 e in the median, and by about 0.3 e at most, in perchlorates, where our DFT code's match a calculation with all the electrons."}, "notes": ["Sites are numbered by element in the order of the structure's list, and are given only where an element's atoms differ by 0.05 e or more.", "A Bader charge is not an oxidation state: in a salt it's usually smaller, and in an alloy it also counts how the atoms share the space.", "Our own script averages the atoms' charges, and gives any maximum of the density on a bond between two like atoms of a non-metal or metalloid to those atoms.", "Electrons between the atoms, as in an electride, count as an atom's unless the density has a maximum there.", "The values leave out spin–orbit coupling.", "The remaining notes are on the crystal's structure and ground state.", "r²SCAN puts the magnetic metals Cr, Fe and Co too low in energy beside many of their compounds, so one that has been made can seem unstable, most of all where that element is among its competing phases. r²SCAN puts grey tin, the reference for Sn, about 0.1 eV per atom too far below white tin, the metal (against the real difference in Mehl et al., arXiv:2010.07168). So a metal's formation energy can be about 0.1 eV too high for each Sn atom, as our fit to measured intermetallics also finds, with a wide scatter. That changes its energy above the hull only where elemental Sn is a competing phase.", "r²SCAN can give a metal moments that are too large, or that the real one lacks, and can choose the wrong order."], "caution": "The crystal's structure or ground state is in some doubt; see the notes after the results.", "structure": {"origin_choice": 2, "cell": {"a": 4.247, "b": 4.381, "c": 9.273}, "sites": [["Mg", "2a", 0.25, 0.25, 0.1713], ["Co", "2b", 0.25, 0.75, 0.0115], ["Co", "2b", 0.25, 0.75, 0.3357], ["Sn", "2a", 0.25, 0.25, 0.4895], ["Sn", "2a", 0.25, 0.25, 0.835]], "relaxed_in": "r²SCAN", "starting_structure": "a calculated one from the Alexandria database"}, "values": {"mean_charges_e": {"Mg": 1.58, "Co": -0.69, "Sn": -0.1}, "charges_of_unlike_sites_e": {"Sn1": 0.09, "Sn2": -0.29}, "mean_basin_volumes_Å3": {"Mg": 5.8, "Co": 16.9, "Sn": 23.4}}, "ground_state": {"method": "r²SCAN", "program": "our DFT code", "energy_above_hull_meV_per_atom": 111, "magnetic_order": "antiferromagnetic"}, "notes_on_the_results": {"notes": ["The remaining notes are on the crystal's structure and ground state.", "In its magnetic order, a distortion strains the crystal by up to 0.8%, which is averaged out in the structure that is given."]}, "run_times": {"this_property": ["Our DFT code, r²SCAN single point with Bader charges (20 atoms, 256 k-points, spin-polarised): 3.4 min on 16 vCPUs (AMD EPYC)."]}}